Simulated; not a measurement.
{"formula": "Mg2ZrAg", "space_group": "P4/mmm", "property": "Bader charges", "method": {"name": "r²SCAN, with Bader's analysis of the density", "program": "our DFT code", "known_error": "In our tests on over 100 crystals, our DFT code's and VASP's mean charges of an element differed by 0.01 e in the median, and by about 0.3 e at most, in perchlorates, where our DFT code's match a calculation with all the electrons."}, "notes": ["A Bader charge is not an oxidation state: in a salt it's usually smaller, and in an alloy it also counts how the atoms share the space.", "Our own script averages the atoms' charges, and gives any maximum of the density on a bond between two like atoms of a non-metal or metalloid to those atoms.", "Electrons between the atoms, as in an electride, count as an atom's unless the density has a maximum there.", "The remaining notes are on the crystal's structure and ground state.", "r²SCAN can give a metal moments that are too large, or that the real one lacks, and can choose the wrong order."], "caution": "The crystal's structure or ground state is in some doubt; see the notes after the results.", "values": {"mean_charges_e": {"Mg": 1.38, "Zr": -1.14, "Ag": -1.61}, "mean_basin_volumes_Å3": {"Mg": 7.6, "Zr": 35.4, "Ag": 30.6}}, "structure": {"cell": {"a": 3.103, "c": 8.431}, "sites": [["Mg", "2g", 0, 0, 0.2792], ["Zr", "1c", 0.5, 0.5, 0], ["Ag", "1d", 0.5, 0.5, 0.5]], "relaxed_in": "r²SCAN", "starting_structure": "a calculated one from the Alexandria database"}, "ground_state": {"method": "r²SCAN", "program": "our DFT code", "energy_above_hull_meV_per_atom": 51, "magnetic_order": "antiferromagnetic", "kind_of_order_is_decided_in_this_method": false}, "notes_on_the_results": {"notes": ["The remaining notes are on the crystal's structure and ground state.", "The magnetic order is undecided, since the lowest states are too close to rank with confidence.", "In its magnetic order, a distortion shifts atoms by up to 0.03 Å, which is averaged out in the structure that is given."]}, "run_times": {"this_property": ["Our DFT code, r²SCAN single point with Bader charges (16 atoms, 768 k-points, spin-polarised): 1.9 min on 16 vCPUs (AMD EPYC)."]}}